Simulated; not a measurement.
{"material": "amorphous SiO₂/largely crystalline HfO₂ with an oxide layer of 75% Mg and 25% Ga", "family": "dipole layers between amorphous silica and largely crystalline hafnia", "design": {"dopant": "Ga", "codopant": "Mg", "share": 75}, "added_cations_1e14_per_cm2": {"Ga": 1.81, "Mg": 5.44}, "method": "Learned potentials made this structure. NEP89 quenched the two films, and PET-MAD relaxed them, and then, with every mass set to 25 u, melted the middle of the stack at 5000 K, held it at 3200 K for 4.5 ps, cooled it to 1400 K in 9 ps and then to 100 K, and relaxed it. r²SCAN at 500 eV (PAW, Γ point, dipole correction) then relaxed it for up to 12 steps, towards 0.12 eV/Å. Atoms tagged 0 stayed where the potentials put them, and those tagged 2 moved as one body. The undoped stacks' and crystalline oxides' values were calculated beforehand in the DFT code, with the same PAW files. A threshold shift is the vacuum step of a blank, which is the same stack with a layer of HfO₂, less this stack's.", "check_against_measurements": "This method missed its check: for six elements, differences between mean shifts were 0.32 V off, where 0.25 was allowed and predicting no change gives 0.44. That supports a large change's direction, and not its size. The other quantities are unchecked. No measured shift was compared for Ga.", "limits": "There is no silicon channel, gate metal or fixed charge, and the layer was put at the interface by hand. The potentials have no explicit long-range electrostatics. PET-MAD's energies favour large dipoles more than r²SCAN's do, so it probably exaggerates differences between layers. The slab's free faces can set its gap. The melt's height is fixed by an assumed volume for each oxide, which the added thickness mostly repeats.", "note": "This is one small glass. Its step scatters from glass to glass by 0.6 to 1.2 V, depending on the layer, so only the mean of many is a prediction. A state's shares are as the DFT code divides it among the atoms, and another division would give other shares.", "zero_of_the_shifts": "The blank only adds HfO₂ to HfO₂, which should shift nothing, yet its vacuum step lies 0.26 ± 0.05 V from that of the stack with no layer, for an unknown cause. So the zero of these shifts is unsure by about that much, and those from the blank were mostly more negative than the measured ones. This layer's mean shift is negative from the blank and positive from the stack with no layer, so the calculation doesn't show which way it moves a threshold.", "threshold_shift_of_all_cells_V": {"mean": -0.257, "standard_error": 0.077, "cells": 128, "mean_from_the_stack_with_no_layer": 0.007}, "r2SCAN": {"vacuum_step_hafnia_less_silica_eV": -0.586, "slab_gap_eV": 4.082, "highest_filled_state_shares": {"O": 0.94, "Si": 0.0, "Hf": 0.05, "Ga": 0.0, "Mg": 0.01}, "lowest_empty_state_shares": {"O": 0.54, "Si": 0.06, "Hf": 0.17, "Ga": 0.16, "Mg": 0.07}, "threshold_shift_V": -0.21, "largest_force_left_eV_per_angstrom": 0.106, "dopants": {"Ga": {"effective_coordination_number": 4.08, "oxygen_bond_angstrom": 1.893, "share_of_its_oxygens_on_Si": 0.75, "share_of_its_oxygens_on_Hf": 0.38}, "Mg": {"effective_coordination_number": 4.23, "oxygen_bond_angstrom": 2.033, "share_of_its_oxygens_on_Si": 0.3, "share_of_its_oxygens_on_Hf": 0.65}}, "Si_O_Si_bridges": 42, "oxygens_on_one_Si": 12, "O_O_bonds": 0}, "structure_from_the_learned_potentials": {"cell_angstrom": [10.5, 10.5, 28.0], "elements": "O Si O O Si O O O Si O O O Si Si O O Si O O Si Si Si O O O O O O O Si Si O O Si O Si Si O Si O O O O O O O Si O O Si O Si O Si O Si O O O Si O O O Si O O Si Si O O O O O O Hf O O Hf O Hf O Hf O O Hf O O O O O O Hf O O Hf Hf O O Hf O Hf O O O O O O Hf Hf Hf O Hf O Hf Hf O Hf O O O O Hf O O O Hf Hf O O Hf O O O Hf O O Hf O O O Hf O O O O Ga O Mg O O Mg O O Mg O Mg O Mg Mg O Ga", "tags": "11101001111001111000000001101101110011010000100011111010011010010000101122212222121121212211212111112211211111222112112211221221122212111222122111111111111111111", "positions_angstrom": [[1.004, 6.244, 14.414], [9.658, 9.546, 12.053], [5.975, 6.179, 9.145], [5.727, 4.44, 7.34], [2.768, 8.163, 10.966], [9.86, 3.636, 5.94], [4.069, 10.345, 7.679], [7.465, 7.994, 10.512], [2.066, 0.786, 10.848], [6.937, 3.905, 9.748], [1.56, 7.511, 10.078], [3.89, 1.062, 5.336], [5.192, 7.603, 6.124], [5.914, 1.156, 11.097], [0.738, 5.074, 10.222], [3.218, 5.698, 9.133], [1.631, 6.11, 9.3], [2.062, 2.992, 5.689], [9.553, 6.292, 6.098], [6.739, 4.906, 8.498], [4.602, 10.347, 6.134], [10.162, 10.208, 6.566], [0.714, 2.523, 7.877], [4.682, 3.587, 5.252], [3.867, 2.398, 7.595], [8.164, 9.203, 12.712], [2.195, 1.41, 12.341], [0.279, 1.008, 5.769], [8.91, 2.231, 9.258], [8.492, 8.644, 9.424], [3.622, 2.554, 5.975], [10.167, 2.628, 15.236], [5.044, 1.796, 12.328], [6.796, 8.692, 11.847], [6.201, 0.14, 6.301], [4.479, 6.776, 8.968], [10.306, 7.063, 13.664], [0.649, 1.33, 10.261], [4.22, 1.172, 8.621], [0.813, 3.965, 12.688], [7.399, 4.626, 5.364], [4.439, 8.884, 5.426], [8.222, 4.952, 7.811], [5.248, 6.187, 5.33], [5.584, 1.356, 9.511], [1.017, 6.368, 7.806], [5.783, 4.693, 5.748], [9.318, 7.638, 8.434], [9.839, 6.133, 12.383], [10.419, 4.821, 11.62], [2.291, 9.718, 10.98], [5.063, 4.788, 15.127], [0.127, 8.518, 12.886], [8.778, 4.847, 6.265], [6.139, 10.102, 11.346], [7.301, 9.563, 6.804], [8.658, 9.953, 6.025], [3.144, 1.314, 9.796], [2.879, 7.534, 12.398], [10.303, 7.266, 7.19], [7.316, 2.014, 11.44], [10.142, 0.188, 8.12], [4.367, 7.405, 7.495], [8.111, 3.026, 10.406], [7.586, 9.566, 8.407], [0.325, 8.695, 6.536], [10.347, 1.604, 8.888], [0.586, 2.57, 6.261], [9.12, 3.881, 11.314], [6.732, 8.081, 6.402], [9.543, 9.415, 10.443], [4.155, 7.94, 10.064], [8.843, 9.48, 20.733], [5.344, 6.758, 20.932], [1.845, 8.232, 22.318], [6.753, 3.144, 17.914], [3.586, 1.836, 22.742], [0.091, 0.395, 21.212], [5.337, 4.228, 20.736], [0.091, 5.644, 21.219], [9.168, 2.397, 17.912], [5.346, 8.231, 22.323], [6.308, 5.827, 14.975], [3.539, 8.204, 18.542], [7.092, 0.394, 21.219], [3.633, 5.576, 19.086], [7.09, 1.833, 22.747], [3.594, 0.108, 19.15], [0.094, 9.527, 22.685], [1.842, 6.757, 20.93], [7.466, 0.973, 14.643], [9.041, 9.458, 18.645], [1.84, 1.508, 20.926], [0.431, 0.202, 14.967], [8.838, 2.98, 22.323], [1.83, 9.37, 18.577], [5.335, 3.281, 14.645], [8.933, 0.017, 16.821], [7.384, 7.094, 16.155], [0.05, 5.237, 18.967], [1.838, 2.979, 22.32], [7.097, 9.527, 22.696], [2.353, 2.9, 14.423], [9.874, 0.55, 12.612], [3.593, 7.087, 22.742], [0.193, 8.085, 18.944], [3.751, 5.413, 14.301], [5.302, 4.324, 18.591], [0.54, 1.859, 13.703], [3.488, 6.96, 17.001], [0.09, 1.832, 22.743], [3.592, 5.644, 21.217], [8.843, 6.758, 20.931], [0.13, 1.468, 16.843], [2.055, 4.241, 18.601], [8.841, 1.51, 20.93], [0.043, 6.721, 17.433], [1.959, 0.21, 17.07], [3.596, 9.53, 22.694], [0.095, 7.085, 22.746], [8.85, 5.489, 16.91], [8.575, 4.212, 18.44], [5.349, 9.478, 20.737], [5.342, 1.506, 20.933], [0.129, 0.19, 19.005], [8.845, 8.231, 22.32], [7.091, 5.643, 21.22], [7.171, 10.372, 19.011], [7.044, 8.893, 15.331], [3.591, 0.394, 21.216], [7.081, 4.276, 22.697], [1.848, 9.479, 20.733], [1.575, 8.109, 16.812], [5.338, 2.982, 22.322], [7.028, 5.407, 19.138], [8.723, 7.899, 17.487], [5.282, 9.397, 18.575], [8.832, 4.23, 20.739], [7.096, 7.084, 22.748], [1.838, 4.228, 20.736], [8.642, 9.982, 14.828], [0.084, 4.276, 22.693], [3.587, 4.279, 22.694], [3.789, 3.029, 18.581], [1.463, 2.725, 17.559], [3.639, 1.766, 13.611], [5.828, 7.73, 17.428], [7.276, 1.316, 17.408], [3.88, 8.168, 15.428], [5.855, 7.882, 12.777], [3.474, 1.38, 17.614], [9.247, 7.519, 14.839], [1.86, 5.626, 17.114], [4.268, 7.274, 13.632], [4.648, 5.079, 16.716], [6.603, 2.294, 13.588], [3.736, 0.289, 14.623], [2.212, 9.619, 15.394], [5.236, 9.758, 15.379], [5.317, 0.274, 17.12], [1.999, 4.723, 14.046]]}, "structure_after_r2SCAN": {"cell_angstrom": [10.5, 10.5, 28.0], "elements": "O Si O O Si O O O Si O O O Si Si O O Si O O Si Si Si O O O O O O O Si Si O O Si O Si Si O Si O O O O O O O Si O O Si O Si O Si O Si O O O Si O O O Si O O Si Si O O O O O O Hf O O Hf O Hf O Hf O O Hf O O O O O O Hf O O Hf Hf O O Hf O Hf O O O O O O Hf Hf Hf O Hf O Hf Hf O Hf O O O O Hf O O O Hf Hf O O Hf O O O Hf O O Hf O O O Hf O O O O Ga O Mg O O Mg O O Mg O Mg O Mg Mg O Ga", "tags": "11101001111001111000000001101101110011010000100011111010011010010000101122212222121121212211212111112211211111222112112211221221122212111222122111111111111111111", "positions_angstrom": [[1.236, 6.214, 14.1], [9.678, 9.482, 11.923], [5.968, 6.171, 9.147], [5.727, 4.44, 7.34], [2.733, 8.26, 10.907], [9.86, 3.636, 5.94], [4.069, 10.345, 7.679], [7.521, 7.864, 10.411], [2.074, 0.793, 10.764], [6.93, 3.882, 9.737], [1.581, 7.309, 10.246], [3.89, 1.062, 5.336], [5.192, 7.603, 6.124], [5.979, 1.027, 10.994], [0.752, 4.912, 10.082], [3.244, 5.669, 9.092], [1.65, 6.028, 9.282], [2.062, 2.992, 5.689], [9.553, 6.292, 6.098], [6.739, 4.906, 8.498], [4.602, 10.347, 6.134], [10.162, 10.208, 6.566], [0.714, 2.523, 7.877], [4.682, 3.587, 5.252], [3.867, 2.398, 7.595], [8.216, 9.033, 12.575], [2.296, 1.208, 12.3], [0.279, 1.008, 5.769], [8.884, 2.216, 9.16], [8.49, 8.631, 9.377], [3.622, 2.554, 5.975], [10.181, 2.428, 15.064], [5.102, 1.642, 12.193], [6.847, 8.55, 11.731], [6.201, 0.14, 6.301], [4.479, 6.776, 8.968], [10.468, 6.992, 13.448], [0.639, 1.413, 10.281], [4.22, 1.172, 8.621], [0.903, 3.861, 12.548], [7.399, 4.626, 5.364], [4.439, 8.884, 5.426], [8.222, 4.952, 7.811], [5.248, 6.187, 5.33], [5.633, 1.265, 9.424], [1.017, 6.368, 7.806], [5.783, 4.693, 5.748], [9.318, 7.638, 8.434], [9.923, 6.043, 12.224], [10.472, 4.696, 11.508], [2.132, 9.72, 10.529], [5.199, 4.652, 14.788], [0.191, 8.458, 12.675], [8.778, 4.847, 6.265], [6.228, 9.975, 11.227], [7.301, 9.563, 6.804], [8.658, 9.953, 6.025], [3.175, 1.416, 9.796], [2.937, 8.081, 12.449], [10.303, 7.266, 7.19], [7.378, 1.894, 11.344], [10.142, 0.188, 8.12], [4.367, 7.405, 7.495], [8.111, 2.976, 10.345], [7.586, 9.566, 8.407], [0.325, 8.695, 6.536], [10.347, 1.604, 8.888], [0.586, 2.57, 6.261], [9.145, 3.786, 11.259], [6.732, 8.081, 6.402], [9.533, 9.45, 10.331], [4.127, 7.926, 10.057], [9.071, 9.275, 20.368], [5.572, 6.552, 20.567], [2.073, 8.027, 21.953], [6.924, 3.014, 17.392], [3.814, 1.631, 22.377], [0.319, 0.19, 20.847], [5.565, 4.023, 20.37], [0.319, 5.439, 20.854], [9.256, 2.116, 17.667], [5.574, 8.026, 21.957], [6.544, 5.537, 14.644], [3.735, 8.018, 18.263], [7.32, 0.188, 20.854], [3.857, 5.392, 18.713], [7.318, 1.628, 22.382], [3.845, -0.075, 18.786], [0.322, 9.322, 22.32], [2.07, 6.552, 20.565], [7.458, 0.746, 14.575], [9.23, 9.223, 18.329], [2.068, 1.303, 20.561], [0.681, 0.087, 14.726], [9.066, 2.775, 21.958], [2.045, 9.192, 18.233], [5.324, 3.102, 14.348], [9.146, -0.247, 16.533], [7.534, 6.841, 15.919], [0.255, 5.076, 18.601], [2.066, 2.774, 21.954], [7.325, 9.322, 22.33], [2.421, 2.828, 14.308], [9.8, 0.451, 12.574], [3.821, 6.882, 22.377], [0.402, 7.906, 18.574], [3.905, 5.303, 13.941], [5.505, 4.124, 18.208], [0.615, 1.744, 13.556], [3.691, 6.799, 16.721], [0.318, 1.627, 22.378], [3.82, 5.439, 20.852], [9.071, 6.553, 20.566], [0.301, 1.228, 16.646], [2.254, 4.071, 18.235], [9.069, 1.305, 20.565], [0.231, 6.544, 17.072], [2.176, 0.061, 16.777], [3.824, 9.324, 22.328], [0.323, 6.88, 22.381], [9.076, 5.263, 16.518], [8.789, 3.997, 18.058], [5.577, 9.273, 20.372], [5.57, 1.301, 20.568], [0.328, -0.001, 18.65], [9.073, 8.026, 21.955], [7.319, 5.438, 20.855], [7.377, 10.15, 18.687], [7.231, 8.644, 15.095], [3.819, 0.189, 20.851], [7.309, 4.07, 22.331], [2.076, 9.274, 20.367], [1.795, 7.932, 16.488], [5.566, 2.776, 21.956], [7.256, 5.182, 18.757], [8.829, 7.611, 17.285], [5.498, 9.186, 18.257], [9.06, 4.025, 20.373], [7.324, 6.878, 22.382], [2.066, 4.023, 20.371], [8.767, 9.8, 14.609], [0.312, 4.07, 22.328], [3.815, 4.074, 22.328], [3.975, 2.84, 18.098], [1.487, 2.597, 17.314], [3.797, 1.769, 13.57], [5.974, 7.448, 17.143], [7.45, 1.134, 17.004], [4.108, 8.072, 15.195], [5.914, 7.708, 12.625], [3.819, 1.123, 17.164], [9.488, 7.416, 14.684], [2.056, 5.427, 16.716], [4.283, 7.223, 13.424], [4.797, 4.934, 16.358], [6.717, 2.097, 13.454], [3.956, 0.295, 14.573], [2.446, 9.488, 15.059], [5.484, 9.643, 15.059], [5.59, 0.057, 16.818], [2.113, 4.613, 13.909]]}, "run_times": ["melt and quench of 2 cells with the learned potential PET-MAD, 64 runs (161 atoms): 2,047 to 5,762 s each on 4 vCPUs (AMD EPYC, Intel Xeon).", "r²SCAN relaxation, 128 runs (161 atoms): 95 to 1,109 s each on 16 vCPUs (AMD EPYC, Intel Xeon).", "HSE06 single point, 4 runs (161 atoms): 437 to 727 s each on 16 vCPUs (AMD EPYC, Intel Xeon)."]}